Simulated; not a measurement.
{"formula": "Ca3CeNp2N6", "space_group": "C2/m", "property": "effective masses", "method": {"name": "r²SCAN without spin–orbit coupling or phonons, as the bare bands' conductivity masses, averaged over each edge's carriers at 300 K", "program": "The DFT code and BoltzTraP2 26.3.1"}, "notes": ["A carrier's mass is the harmonic mean over directions.", "The distance to the next band is the least at one k-point, among the states within 0.1 eV of the edge.", "The moments are held in their order, which a real crystal may have lost at 300 K. Another order, even of nearly the same energy, can halve or double a heavy mass.", "Values are capped at 50 mₑ. A heavier mass is only rough, and the interpolation's noise can make it far too light.", "In reality an actinide's 5f bands are much changed by spin–orbit coupling and by correlation, which are left out, so the figures for any edge that is made of them are only a rough guide.", "The remaining notes are on the crystal's structure and ground state.", "A partly filled 5f shell has several states in r²SCAN, and a calculation can end in one that is up to 0.1 eV per atom above the lowest, with another gap and another ranking of the magnetic orders.", "The ground state's moments on neptunium are the spins alone, without the orbital moments that spin–orbit coupling brings. The real moments on neptunium, and their order, may be quite different, or they may vanish.", "r²SCAN puts the filled 5f levels of neptunium too high and the empty ones too low, so the real gap may be much wider than r²SCAN's.", "r²SCAN can choose the wrong magnetic order, or give one to a crystal that really has none."], "caution": "Some of these results are doubtful; see the notes after them.", "structure": {"cell": {"a": 15.328, "b": 3.538, "c": 6.996, "beta": 102.46}, "sites": [["Ca", "2a", 0, 0, 0], ["Ca", "4i", 0.3331, 0, 0.6665], ["Ce", "2c", 0, 0, 0.5], ["Np", "4i", 0.3333, 0, 0.1659], ["N", "4i", 0.1626, 0, 0.6051], ["N", "4i", 0.173, 0, 0.0652], ["N", "4i", 0.4916, 0, 0.2626]], "relaxed_in": "r²SCAN", "starting_structure": "a calculated one from the Alexandria database"}, "values": {"electron_mass_mₑ": 15, "electron_masses_by_direction_mₑ": {"along b": 6.5, "along c": 42, "normal to the bc plane": "over 50"}, "electron_density_of_states_mass_mₑ": 7.0, "effective_density_of_conduction_states_at_300_K_per_cm3": 4.6e+20, "distance_to_the_next_conduction_band_of_its_spin_eV": 0.1, "hole_mass_mₑ": 4.1, "hole_masses_by_direction_mₑ": {"along b": 1.5, "at 32° from the normal to the ab plane": 17, "at 10° from [10−1]": "over 50"}, "hole_density_of_states_mass_mₑ": 6.7, "effective_density_of_valence_states_at_300_K_per_cm3": 4.4e+20, "distance_to_the_next_valence_band_of_its_spin_eV": 0.03}, "ground_state": {"method": "r²SCAN", "program": "dft", "energy_above_hull_meV_per_atom": 7, "magnetic_order": "antiferromagnetic"}, "notes_on_the_results": {"notes": ["Electrons: 6.45 mₑ along b, 41.6 along c and 58 normal to the bc plane, with a harmonic mean of 15.3. Their density-of-states mass, with all bands and valleys, is 6.96 mₑ. At the edge's own wavevector, the next band of its spin lies 0.14 eV higher. Among the states within 0.1 eV of the edge, that vertical distance falls to about 0.10 eV.", "Holes: 1.52 mₑ along b, 17.3 at 32° from the normal to the ab plane and 110 at 10° from [10−1], with a harmonic mean of 4.14. Their density-of-states mass, with all bands and valleys, is 6.70 mₑ. At the edge's own wavevector, the next band of its spin lies 0.08 eV lower. Among the states within 0.1 eV of the edge, that vertical distance falls to about 0.03 eV.", "HSE06 puts a band edge in another valley, so the masses may differ from these.", "The gap of these bands, 0.40 eV, is well under HSE06's, 1.35, so their edges may be other states than the real ones, or have other shapes.", "The conduction band may be cerium's 4f, which r²SCAN misplaces.", "The magnetic cell is twice as large as the crystal's primitive cell. That folds the bands, so the next band can be the same one, brought from another wavevector.", "The remaining notes are on the crystal's structure and ground state.", "Against the structure on which the magnetic orders were first compared, the lowest one's relaxation shifts atoms by up to 0.04 Å."], "on_the_method": {"known_error": "We have no test on magnets or on bands as narrow as its electrons' and holes', whose masses depend strongly on the functional, and whose real carriers often hop as small polarons."}}, "run_times": {"this_property": ["r²SCAN single point with band energies, 5 runs (24 atoms, 144 k-points, spin-polarised): from 2.8 min (bands at 43 k-points) to 16 min (bands at 320 k-points) on 16 vCPUs, summing to 36 min.", "BoltzTraP2, band interpolation and Boltzmann transport (24 atoms, 32 bands, 424 irreducible k-points): 8 s on 4 vCPUs (AMD EPYC).", "Together these used 9.6 vCPU-hours."]}}